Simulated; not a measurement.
{"step": "Ni(CH2CHCH2)2* → Ni(CH2CHCH2)* + CH2CHCH2*", "covered_by": "Ni*, 9 in the cell, or 7.8 a nm²", "face": "NiSi(111)", "about": "Part of a network of reactions for the thermal atomic layer deposition of NiSi on itself. The slab was cut from the crystal at rev-vdW-DF2's lattice (a = 5.156, b = 3.364, c = 5.600 Å), and is 8.2 Å thick, with its lowest 57% of atoms held and Ni and Si outermost. In rev-vdW-DF2 it had the lowest surface energy, by only 1 to 3%, of 39 endings of 9 low-index faces that aren't polar, each in its smallest cell, at chemical potentials midway between those of the film's equilibria with its two neighbouring solids. In rev-vdW-DF2's tests of this slab with Cl, CO and an adatom, a finer k-mesh than the energies' moved an energy of adsorption by up to 0.01 eV (0.8%), a wider cell (where the site was the same) by 0.009 eV (0.7%), and more held layers by 0.03 eV (2.3%), where the percentages are of those energies' mean size.", "method": "Plane-wave PAW DFT in our DFT code. rev-vdW-DF2 made the structures and vibrations, from starts that learned potentials proposed, and r²SCAN+rVV10, optB88-vdW and RPBE are single points on those structures. optB88-vdW is close kin to rev-vdW-DF2, so their agreement shows little. RPBE has no dispersion, so it binds large fragments too weakly, to the slab and to each other. A star marks what is adsorbed. Energies are electronic, with no zero-point energy unless they say so. PET-MAD ran with D3 dispersion. The slab is Ni42Si48, with its lowest 51 atoms held, in a cell of 1.16 nm² by 25 Å, with a dipole correction. Its k-mesh is 2×2 shifted for structures and 3×3 shifted for energies, which are extrapolated from a Gaussian smearing of 0.2 eV. Each energy had a search for lower electronic states. rev-vdW-DF2's also tested for a magnet, and the other methods have spin only where it found one. But r²SCAN+rVV10, which favours magnets, was tried with spin on this layer in any case. In a bond or a structure the slab's atoms are marked (s) and the layer's (l), and z is from the slab's highest atom under the layer alone. Atoms count as bonded within 1.22 times the sum of their covalent radii plus 0.1 Å, and hollows of different stacking aren't told apart. Wavenumbers are with the slab held still, so by the reduced mass the stretch of a bond to one of its atoms is too low, by up to about half where that atom is much the lighter. The layer is held still too, so the stretch of a heavy atom's bond to one of its light atoms can be several times too low. The layer serves as the surface. Its atoms stay near their places in the lowest arrangement found in which all touch the slab, and none of the slab's moves by over about 1.8 Å. Each energy is taken against that layer alone. Whatever the equation names is added to the whole layer. Whether such a layer would form, or last at a process's temperature, isn't tested here. Each reactant and product is at its lowest found, in a cell of its own with the whole layer.", "the_layer_alone_in_rev-vdW-DF2": {"copies_by_their_bonds": {"Ni to 1 Ni and 3 Si": 6, "Ni to 2 Ni and 3 Si": 3}, "contacts_of_bonding_length_between_copies": {"Ni–Ni": 9}}, "search": "The learned potential PET-MAD began 32 scans, and refined the lowest. Another search began from a low pose of Ni(CH2CHCH2)2* that DFT had relaxed. DFT tried only the lowest few paths, and a lower one may exist. Moves between sites are taken to be faster than the step.", "known_errors": ["Against 15 barriers of small molecules on Ru, Rh, Ir and NiAl, derived from measurements (three are those of functionals that match molecular beams, one of them RPBE), the mean absolute error was 0.41 eV (46% of the mean size) in rev-vdW-DF2, 0.50 (55%) in r²SCAN+rVV10, 0.35 (39%) in optB88-vdW and 0.16 (18%) in RPBE. On average rev-vdW-DF2 put the 7 from the gas 0.56 eV (77%) too low, the 5 splittings on the surface 0.29 eV (31%) too low and the 3 recombinations 0.28 eV (22%) too high. In rev-vdW-DF2, 29 differences between them of over 0.2 eV (0.87 on average) were 58% off, and 86% had the right sign. So rev-vdW-DF2 missed our pass mark (0.2 eV and 25%, with differences under 50% off and 85% right in sign). RPBE met it. Trends between faces are barely tested. No measured case had a halogen, a precursor or a large ligand, or was on Mo or a silicide.", "In all 26 whole reactions that were checked against tabulated enthalpies (of metal halides, carbonyls and RuO₄), all four methods put the way from the gaseous precursor to the film too far uphill, by a mean 1.6 to 1.9 eV a molecule (47% to 57% of the mean size). Their spread doesn't show this error, and how it's shared among the steps is unknown.", "That check is of clean faces. Among spectators only two values were checked, water's binding among O on Ru and CO's barrier to burning among O on Rh (with 0.44 of a layer, against the measured 0.5), and the mean absolute error was 0.18 eV (20% of the mean size) in rev-vdW-DF2, 0.33 (37%) in r²SCAN+rVV10, 0.18 (21%) in optB88-vdW and 0.27 (30%) in RPBE. These are too few for a pass.", "A lower arrangement may exist. A fragment that is no step's reactant has seldom had such a start.", "Of 161 random states and tops on covered faces, a search twice as long from another seed found one lower by over 0.1 eV for 29 (18%), by 1.12 eV at most, and only a higher one for 25. It found one for 1 of the 2 that had none.", "In 14 random cases with no spin in the narrower cells, VASP's r²SCAN+rVV10 gave the saddles' heights over their two ends within 0.008 eV of this program's on average (1.0% of their mean size), and 0.04 eV at worst."], "outcome": "The top is a saddle that was converged on DFT's forces, with a negative curvature along its mode. DFT relaxations from its two sides gave the structures before and after it. Those could stop at 0.05 eV/Å, so either may be a shelf and no true minimum.", "top_above_the_reactants_eV": {"covered": {"rev-vdW-DF2": 0.43, "r²SCAN+rVV10": 0.52, "optB88-vdW": 0.45, "RPBE": 0.55, "range": "0.12 eV, 25% of their mean size (0.09 eV without RPBE)"}, "clean": {"rev-vdW-DF2": 0.6, "r²SCAN+rVV10": 0.63, "optB88-vdW": 0.67, "RPBE": 0.82}}, "top_above_the_free_molecule_eV": {"covered": {"rev-vdW-DF2": -3.5, "r²SCAN+rVV10": -4.02, "optB88-vdW": -3.39, "RPBE": -1.74, "range": "2.28 eV, 72% of their mean size (0.63 eV without RPBE)", "signs": "agree"}, "clean": {"rev-vdW-DF2": -2.61, "r²SCAN+rVV10": -2.93, "optB88-vdW": -2.58, "RPBE": -0.97}}, "rise_of_the_top_from_the_clean_face_eV": {"rev-vdW-DF2": -0.89, "r²SCAN+rVV10": -1.1, "optB88-vdW": -0.81, "RPBE": -0.77, "range": "0.33 eV, 37% of their mean size (0.29 eV without RPBE)", "signs": "agree"}, "rates": {"about": "By transition-state theory, at kT/h over the highest in free energy of the top and the two sides, with no tunnelling, diffusion or count of equivalent paths. Where two fragments meet, a constant is per site, and is to be multiplied by both coverages. The adsorbate's atoms vibrate harmonically on a rigid slab, with imaginary modes and those under 50 cm⁻¹ raised to that, which understates the entropy of what is loosely bound. They leave out the layer's own vibrations and the entropy of its arrangements. The products apart have no energy here, so no rise to them is counted.", "°C": [200, 300, 400], "forward": {"rev-vdW-DF2_zero_point_change_to_the_top_eV": -0.06, "rev-vdW-DF2_prefactor_over_the_top_at_300_°C_per_s": "4.4e+12", "log10_rate_constant_per_s": {"rev-vdW-DF2": [8.7, 9.4, 9.9], "r²SCAN+rVV10": [7.7, 8.6, 9.2], "optB88-vdW": [8.5, 9.3, 9.8], "RPBE": [7.4, 8.3, 9.0], "range": [1.3, 1.1, 0.9], "range_without_RPBE": [1.0, 0.8, 0.7]}}, "from_the_gas": {"about": "Of an ideal gas that is trapped at every collision, and then either leaves or takes this step, on 15 sites a nm².", "collisions_per_site_and_s_at_10_Pa": [6800.0, 6200.0, 5700.0], "log10_chance_per_collision": {"rev-vdW-DF2": [0.0, 0.0, 0.0], "r²SCAN+rVV10": [0.0, 0.0, 0.0], "optB88-vdW": [0.0, 0.0, 0.0], "RPBE": [0.0, 0.0, 0.0], "range": [0.0, 0.0, 0.0], "range_without_RPBE": [0.0, 0.0, 0.0]}}}, "in_rev-vdW-DF2": {"apart": {"Ni(CH2CHCH2)2*": "Ni to 4 Ni and 2 Si; C to 1 Ni (×6)"}, "along_the_path": {"before": {"eV_against_the_top_on_the_structures_mesh": -0.03, "parting_Ni1–C15_Å": 2.06, "bonded": "Ni to 3 Ni and 2 Si; C to 2 Ni (×2); C to 1 Ni (×3)"}, "top": {"eV_against_the_top_on_the_structures_mesh": 0.0, "parting_Ni1–C15_Å": 2.24, "bonded": "Ni to 3 Ni and 2 Si; C to 1 Ni (×4); C to 2 Ni"}, "after": {"eV_against_the_top_on_the_structures_mesh": -0.53, "parting_Ni1–C15_Å": 4.4, "bonded": "Ni to 3 Ni and 2 Si; C to 1 Ni (×3); C to 2 Ni (×3)"}}, "at_the_top": {"bonds_to_the_slab_Å": {"Ni1–Si(s)": [2.29, 2.3], "Ni1–Ni(s)": [2.48], "Ni1–Ni(l)": [2.55, 2.68], "C2–Ni(l)": [2.11], "C5–Ni(l)": [2.01], "C7–Ni(l)": [2.06], "C10–Ni(l)": [2.14, 2.17], "C13–Ni(l)": [2.02]}, "own_bonds_Å": {"C2–C5": 1.44, "C5–C7": 1.44, "C10–C13": 1.44, "Ni1–C15": 2.24, "C13–C15": 1.42}, "bader_charge_e": -0.65, "bader_charges_e": {"Ni1": 0.07, "C2": -0.24, "C5": -0.1, "C7": -0.17, "C10": -0.21, "C13": -0.1, "C15": -0.19}, "work_function_eV": {"the_layer_alone": 4.85, "with_it": 4.08}, "wavenumbers_cm-1": "73i 66 73 93 106 114 149 159 181 214 291 325 344 402 412 419 444 573 599 668 672 761 822 832 836 901 919 930 956 960 976 1164 1166 1176 1199 1326 1351 1384 1405 1410 1428 2849 2904 2936 2946 2955 3008 3020 3036 3039 3058", "structure_Å": "Ni1 0.00 0.00 1.26; C2 -1.96 0.35 2.54; H3 -1.03 0.27 3.13; H4 -2.48 1.31 2.78; C5 -2.82 -0.81 2.52; H6 -3.90 -0.63 2.57; C7 -2.36 -2.17 2.63; H8 -1.38 -2.31 3.12; H9 -3.13 -2.88 2.96; C10 4.03 -0.92 2.70; H11 4.13 0.13 3.03; H12 4.84 -1.58 3.04; C13 2.70 -1.48 2.82; H14 2.62 -2.54 3.07; C15 1.51 -0.71 2.75; H16 0.63 -1.20 3.19; H17 1.61 0.37 2.92; Ni(s) 1.35 -0.36 -0.79; Si(s) -0.15 1.42 -0.53; Si(s) -0.26 -1.87 -0.05; Ni(l) -2.02 1.49 0.76; Ni(l) -2.41 -0.97 0.56; Ni(l) -1.76 -3.22 0.95; Ni(l) 3.05 -1.41 0.83; Ni(l) 5.11 -0.09 1.04"}}, "notes": ["Ni(CH2CHCH2)2* is bound differently on the clean face (Ni to 2 Ni and 1 Si; C to 1 Si (×2)), so the two faces' values are of unlike states.", "The two faces' tops are bound in unlike ways, so their difference includes a change of path."], "doubts": ["Some of these results are doubtful; see the notes after them."], "notes_on_the_results": {"doubts": ["In rev-vdW-DF2 3 of 5 starts of Ni(CH2CHCH2)2* didn't stay as they were. The lowest of those became Ni(CH2CHCH2)* + CH2CHCH2*, 0.14 eV below the given state, which may be short-lived."]}, "run_times": ["a search for a fragment's layers with the learned potential PET-MAD (117 atoms): 2,787 s on 16 vCPUs (AMD EPYC).", "anneals by molecular dynamics, and relaxations with a learned potential, and not DFT (99 atoms): 106 s on one shared H100.", "relaxations with a learned potential, and not DFT (99 atoms): 1 s on one shared H100.", "rev-vdW-DF2 relaxation of a slab in our DFT code, 5 runs (99 atoms): 80 to 168 s each on 16 vCPUs (AMD EPYC, Intel Xeon).", "rev-vdW-DF2 single point on a slab in our DFT code, with a search for lower electronic states, 3 runs (99 to 116 atoms): 52 to 504 s each on 16 vCPUs (AMD EPYC, Intel Xeon).", "a search for a fragment's poses with the learned potential PET-MAD (116 atoms): 1,584 s on 16 vCPUs (AMD EPYC).", "a search for a step's saddles with the learned potential PET-MAD, 2 runs (116 atoms): 1,038 to 2,545 s each on 16 vCPUs (Intel Xeon).", "rev-vdW-DF2 search for a saddle and its ends in our DFT code, with the learned potential PET-MAD choosing the steps, 4 runs (116 atoms): 375 to 3,436 s each on 16 vCPUs (AMD EPYC, Intel Xeon).", "r²SCAN+rVV10 single point on a slab in our DFT code, with a search for lower electronic states, 3 runs (99 to 116 atoms): 136 to 349 s each on 16 vCPUs (AMD EPYC).", "optB88-vdW single point on a slab in our DFT code, with a search for lower electronic states, 2 runs (99 to 116 atoms): 61 to 97 s each on 16 vCPUs (AMD EPYC, Intel Xeon).", "RPBE single point on a slab in our DFT code, with a search for lower electronic states, 2 runs (99 to 116 atoms): 71 to 96 s each on 16 vCPUs (AMD EPYC, Intel Xeon).", "r²SCAN+rVV10 single point on a slab in our DFT code, with a search for lower electronic states (116 atoms): 282 s on 32 vCPUs (AMD EPYC).", "rev-vdW-DF2 force constants of an adsorbate by finite differences in our DFT code, 3 runs (116 atoms): 581 to 765 s each on 16 vCPUs (AMD EPYC)."]}